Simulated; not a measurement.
{"formula": "Tl2Mn3S6", "space_group": "C2/m", "property": "magnetocrystalline anisotropy and orbital moments", "method": {"name": "r²SCAN with spin–orbit coupling, in the projected form, by second variation, summed by tetrahedra, without the spins' canting", "program": "dft", "known_error": "On 20 ferromagnetic metals in our tests, given their measured structures and orders, it had the measured easy direction for 16 and the anisotropy constant within a factor of two for 10, but another order can reverse its sign. r²SCAN has no unique form for spins that can tilt. On 60 random magnets with small cells, in the DFT code but with smearing, older PAW data and coarser k-meshes, the spin–orbit part in its multicollinear form, which we trust less, differed from the projected form's by a median of 21%, and had the other sign for 6."}, "notes": ["The anisotropy field is 2K/M, the magnetic hardness is √(K/μ₀M²), and the bound on the energy product is for a coercivity as large as that field.", "With so heavy an element, second variation can be a third off a self-consistent result.", "The anisotropy is for 0 K, and includes the dipolar energy. We haven't tested the orbital moments against measurements.", "An element's sites are numbered as they come in the structure.", "The remaining notes are on the crystal's structure and ground state.", "Without a U, r²SCAN can turn an insulating sulfide or selenide with moments into a metal, as r²SCAN did GaV₄S₈ in our tests, though most such metals had no gap in HSE06 either.", "r²SCAN can give a metal moments that are too large, or that the real one lacks, and can choose the wrong order."], "structure": {"cell": {"a": 6.109, "b": 10.599, "c": 7.689, "beta": 105.54}, "sites": [["Tl", "4g", 0, 0.1661, 0], ["Mn", "2c", 0, 0, 0.5], ["Mn", "4h", 0, 0.3311, 0.5], ["S", "4i", 0.2741, 0, 0.3254], ["S", "8j", 0.2274, 0.1659, 0.6791]], "relaxed_in": "r²SCAN", "starting_structure": "a calculated one from the Alexandria database"}, "values": {"anisotropy_constant_MJ_per_m3": 0.49, "anisotropy_energy_meV_per_magnetic_atom": 0.24, "easy_axis": "[0.04 0 1]", "hard_axis": "[1 0 0.19]", "direction_is_clear_of_the_k_point_error": true, "anisotropy_field_T": 2.3, "magnetic_hardness_parameter": 1.46, "bound_on_the_energy_product_kJ_per_m3": 57, "spin_magnetisation_T": 0.53, "orbital_moments_μB": {"spins along [0.04 0 1]": {"Tl": -0.023, "Mn1": 0.003, "Mn2": 0.002}, "spins along b": {"Tl": -0.022, "Mn1": 0.001, "Mn2": 0.002}}}, "ground_state": {"method": "r²SCAN", "program": "dft", "energy_above_hull_meV_per_atom": 4, "magnetic_order": "ferromagnetic"}, "notes_on_the_results": {"notes": ["Spin–orbit coupling is added to the collinear state by second variation. In r²SCAN the spin moments within atomic spheres are Mn1 3.58, Mn2 3.62, S1 −0.12, S2 −0.10 μB.", "The easiest direction is [0.04 0 1]. Spins along b cost 0.242 meV per magnetic atom more, and along [1 0 0.19], the hardest, 0.285. The barrier between the first two is K = 0.49 MJ/m³, to within about 0.05 from the k-points and how they are summed.", "In meV per magnetic atom, the energy along b less that along [0.04 0 1] is made of +0.312 from spin–orbit coupling in second variation with smearing, +0.002 from removing the smearing and −0.073 from the dipolar fields between the atoms (without a sample's shape). Half the change in each element's spin–orbit energy is Tl +0.292, Mn +0.025, S +0.016. That splits what two elements cause together equally between them, and would add up to the first part if second order were exact.", "Orbital moments are means over a site's atoms, projected on orthogonalised (Löwdin) atomic orbitals, in second variation, and positive where parallel to the atom's spin.", "The dipolar part is summed over the spin density of the run without spin–orbit coupling. It leaves out each atom's field on itself, taking an atom to be all the points that lie nearest to it. With touching spheres as the atoms, it would be −0.071 meV per magnetic atom, in place of −0.073.", "In its projected form, r²SCAN sees the spin density only along the direction that is being tested, so a tilt of the spins away from that direction has no exchange field. Symmetry lets the spins cant when they lie along some of these directions. The projected form leaves out the energy of that canting, which can exceed the whole anisotropy, and reverse its sign.", "The finest k-mesh has 1,440 points. The directions' energies are summed on it by tetrahedra, which have no smearing but converge more slowly with the k-mesh. The density, the spin and orbital moments and the elements' shares have a Gaussian smearing of 0.1 eV. The PAW data and the cutoff, of 528 eV, are the defaults of the DFT code."]}, "run_times": {"this_property": ["r²SCAN single point (11 atoms, 180 k-points, spin-polarised): 39 s on 4 vCPUs (Intel Xeon).", "NumPy and SciPy, dipolar sum over the spin density: 11 s on 4 vCPUs (Intel Xeon).", "r²SCAN single point with force-theorem magnetic anisotropy, continued from the converged state (11 atoms, 180 k-points, 1,440-point k-mesh for the non-self-consistent bands, spin-polarised): 6.1 min on 4 vCPUs (Intel Xeon).", "Together these used 28 vCPU-minutes."]}}